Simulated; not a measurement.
{"material": "amorphous Sc₀.₆B₀.₄O₁.₅ on 4H-SiC", "family": "amorphous insulators on GaN and silicon carbide", "design": {"channel": "4H-SiC", "host": "Sc", "guest": "B", "share": 0.4, "nitrogen": 0}, "what": "one periodic stack of amorphous Sc₀.₆B₀.₄O₁.₅ and 4H-SiC(0001), with two interfaces", "formula": "Sc25B17C120H24O75Si120", "method": "Quenched from the melt with the learned potential PET-MAD, and partly relaxed in r²SCAN with the channel's inner planes held. The barriers use this stack's line-up, HSE06 edges for the channel, and dielectric-dependent PBE0 edges for the vibrating glass. The channel is two mirrored halves, whose backs are capped with hydrogen and face each other across a gap.", "check_against_measurements": {"summary": "Barriers for holes were compared with 18 photoemission values from three groups, mostly of simple oxides on GaN. A change of insulator within one group's values was 0.63 eV off, against 1.03 eV for predicting no change, but among the metal oxides alone it was hardly better than predicting no change. Barriers for electrons failed the same check (1.6 eV off, no better than no change), and oxynitrides, the interface's own dipole and the other properties are unchecked.", "properties": {"barrier for holes": {"bar": "missed, with an error in a change of 0.63 eV, where 0.5 was allowed and predicting no change gives 1.03", "least_change_taken_as_resolved": "0.65 eV"}}, "failed": {"barrier for electrons": "an error in a change of 1.63 eV, against a bar of 0.50 and 1.60 for predicting no change"}}, "known_limit": "Against 12 measured cases on GaN and SiC, ten of this method's conduction edges were within about 0.8 eV, as often high as low. MgO's was about 3 eV too low, and that of an oxide of Al and Ti 1.5 eV too high. So a change in the barrier for electrons between insulators was no better than predicting none.", "caveats": ["By our own rule, a cell is partly crystallised if its cations' strongest Bragg peak is over half a perfect crystal's. Glassy ones have 0.15 to 0.4 of it, and some lie between.", "The hybrid's gaps of these glasses can miss those of real films by about 2 eV either way. Silica's is 9.9 eV against a measured 8.9 (Afanas'ev and Stesmans, 2000), and MgO's barriers on GaN are 2.3 eV for holes and 0.1 for electrons, against a measured 1.2 and 2.8 (Supardan and colleagues, 2019)."], "quench_ps": 13.8, "partly_crystallised": false, "strongest_bragg_peak_of_the_cations": 0.228, "barriers_ev": {"electrons": 1.304, "holes": 2.556}, "r2scan_gap_at_one_k_point_ev": 2.015, "largest_force_left_ev_angstrom": 0.036, "structure_from_learned_potential": {"lattice_angstrom": [[9.228, 5.328, 0.0], [-9.228, 5.328, 0.0], [0.0, 0.0, 44.605]], "sites_fractional": [["Si", 0.996, 0.4982, 0.6146], ["Si", 0.1693, 0.8358, 0.613], ["Si", 0.9972, 0.9995, 0.6165], ["Si", 0.1698, 0.3351, 0.6153], ["Si", 0.332, 0.6697, 0.6122], ["Si", 0.329, 0.1597, 0.6132], ["Si", 0.4961, 0.5048, 0.6153], ["Si", 0.665, 0.8372, 0.6134], ["Si", 0.4932, 0.0007, 0.6138], ["Si", 0.6599, 0.3376, 0.6177], ["Si", 0.8367, 0.6688, 0.6148], ["Si", 0.827, 0.1653, 0.6165], ["C", 0.1623, 0.6665, 0.5995], ["C", 0.3317, 0.999, 0.5982], ["C", 0.1638, 0.1649, 0.6012], ["C", 0.3316, 0.5011, 0.5995], ["C", 0.5001, 0.8383, 0.5994], ["C", 0.4946, 0.3342, 0.6019], ["C", 0.667, 0.6686, 0.601], ["C", 0.8339, 0.0026, 0.601], ["C", 0.6623, 0.1704, 0.6021], ["C", 0.8283, 0.4984, 0.601], ["C", 0.0014, 0.8364, 0.6009], ["C", 0.9983, 0.3309, 0.6021], ["Si", 0.1655, 0.6665, 0.5576], ["Si", 0.3332, 0.9996, 0.5569], ["Si", 0.1657, 0.1661, 0.5584], ["Si", 0.333, 0.4997, 0.5577], ["Si", 0.5003, 0.8347, 0.5575], ["Si", 0.4994, 0.3338, 0.5586], ["Si", 0.6666, 0.6668, 0.5583], ["Si", 0.8341, 0.0008, 0.5584], ["Si", 0.6661, 0.168, 0.5588], ["Si", 0.8317, 0.4991, 0.5585], ["Si", 0.0001, 0.8341, 0.5582], ["Si", 0.9996, 0.3326, 0.5588], ["C", 0.1667, 0.5, 0.5439], ["C", 0.3333, 0.8333, 0.5439], ["C", 0.1667, 1.0, 0.5439], ["C", 0.3333, 0.3333, 0.5439], ["C", 0.5, 0.6667, 0.5439], ["C", 0.5, 0.1667, 0.5439], ["C", 0.6667, 0.5, 0.5439], ["C", 0.8333, 0.8333, 0.5439], ["C", 0.6667, 1.0, 0.5439], ["C", 0.8333, 0.3333, 0.5439], ["C", 0.0, 0.6667, 0.5439], ["C", 0.0, 0.1667, 0.5439], ["Si", 0.1667, 0.5, 0.5015], ["Si", 0.3333, 0.8333, 0.5015], ["Si", 0.1667, 1.0, 0.5015], ["Si", 0.3333, 0.3333, 0.5015], ["Si", 0.5, 0.6667, 0.5015], ["Si", 0.5, 0.1667, 0.5015], ["Si", 0.6667, 0.5, 0.5015], ["Si", 0.8333, 0.8333, 0.5015], ["Si", 0.6667, 1.0, 0.5015], ["Si", 0.8333, 0.3333, 0.5015], ["Si", 0.0, 0.6667, 0.5015], ["Si", 0.0, 0.1667, 0.5015], ["C", 0.1667, 0.6667, 0.4873], ["C", 0.3333, 0.0, 0.4873], ["C", 0.1667, 0.1667, 0.4873], ["C", 0.3333, 0.5, 0.4873], ["C", 0.5, 0.8333, 0.4873], ["C", 0.5, 0.3333, 0.4873], ["C", 0.6667, 0.6667, 0.4873], ["C", 0.8333, 0.0, 0.4873], ["C", 0.6667, 0.1667, 0.4873], ["C", 0.8333, 0.5, 0.4873], ["C", 0.0, 0.8333, 0.4873], ["C", 0.0, 0.3333, 0.4873], ["Si", 0.1667, 0.6667, 0.445], ["Si", 0.3333, 0.0, 0.445], ["Si", 0.1667, 0.1667, 0.445], ["Si", 0.3333, 0.5, 0.445], ["Si", 0.5, 0.8333, 0.445], ["Si", 0.5, 0.3333, 0.445], ["Si", 0.6667, 0.6667, 0.445], ["Si", 0.8333, 0.0, 0.445], ["Si", 0.6667, 0.1667, 0.445], ["Si", 0.8333, 0.5, 0.445], ["Si", 0.0, 0.8333, 0.445], ["Si", 0.0, 0.3333, 0.445], ["C", 1.0, 0.5, 0.431], ["C", 0.1667, 0.8333, 0.431], ["C", 0.0, 0.0, 0.431], ["C", 0.1667, 0.3333, 0.431], ["C", 0.3333, 0.6667, 0.431], ["C", 0.3333, 0.1667, 0.431], ["C", 0.5, 0.5, 0.431], ["C", 0.6667, 0.8333, 0.431], ["C", 0.5, 1.0, 0.431], ["C", 0.6667, 0.3333, 0.431], ["C", 0.8333, 0.6667, 0.431], ["C", 0.8333, 0.1667, 0.431], ["Si", 1.0, 0.5, 0.3886], ["Si", 0.1667, 0.8333, 0.3886], ["Si", 0.0, 0.0, 0.3886], ["Si", 0.1667, 0.3333, 0.3886], ["Si", 0.3333, 0.6667, 0.3886], ["Si", 0.3333, 0.1667, 0.3886], ["Si", 0.5, 0.5, 0.3886], ["Si", 0.6667, 0.8333, 0.3886], ["Si", 0.5, 1.0, 0.3886], ["Si", 0.6667, 0.3333, 0.3886], ["Si", 0.8333, 0.6667, 0.3886], ["Si", 0.8333, 0.1667, 0.3886], ["C", 0.1667, 0.6667, 0.3744], ["C", 0.3333, 0.0, 0.3744], ["C", 0.1667, 0.1667, 0.3744], ["C", 0.3333, 0.5, 0.3744], ["C", 0.5, 0.8333, 0.3744], ["C", 0.5, 0.3333, 0.3744], ["C", 0.6667, 0.6667, 0.3744], ["C", 0.8333, 0.0, 0.3744], ["C", 0.6667, 0.1667, 0.3744], ["C", 0.8333, 0.5, 0.3744], ["C", 0.0, 0.8333, 0.3744], ["C", 0.0, 0.3333, 0.3744], ["H", 0.1667, 0.6667, 0.3505], ["H", 0.3333, 0.0, 0.3505], ["H", 0.1667, 0.1667, 0.3505], ["H", 0.3333, 0.5, 0.3505], ["H", 0.5, 0.8333, 0.3505], ["H", 0.5, 0.3333, 0.3505], ["H", 0.6667, 0.6667, 0.3505], ["H", 0.8333, 0.0, 0.3505], ["H", 0.6667, 0.1667, 0.3505], ["H", 0.8333, 0.5, 0.3505], ["H", 0.0, 0.8333, 0.3505], ["H", 0.0, 0.3333, 0.3505], ["Si", 0.0027, 0.5062, 0.9992], ["Si", 0.1689, 0.8385, 0.0], ["Si", 0.0017, 0.0011, 0.0006], ["Si", 0.1687, 0.335, 0.0079], ["Si", 0.3351, 0.67, 0.9993], ["Si", 0.3387, 0.1688, 0.999], ["Si", 0.5059, 0.5013, 0.9983], ["Si", 0.6688, 0.8331, 1.0], ["Si", 0.5014, 0.9983, 0.9982], ["Si", 0.672, 0.335, 0.9985], ["Si", 0.8361, 0.6682, 0.9978], ["Si", 0.8313, 0.166, 0.0012], ["C", 0.1686, 0.6702, 0.0138], ["C", 0.3364, 0.0022, 0.0138], ["C", 0.1691, 0.1675, 0.0142], ["C", 0.3366, 0.5018, 0.0133], ["C", 0.5025, 0.8333, 0.014], ["C", 0.5035, 0.3348, 0.013], ["C", 0.6698, 0.6675, 0.0137], ["C", 0.8356, 0.0012, 0.0142], ["C", 0.6663, 0.1662, 0.014], ["C", 0.8363, 0.5031, 0.0138], ["C", 0.0007, 0.8352, 0.014], ["C", 0.0009, 0.3361, 0.0137], ["Si", 0.1669, 0.668, 0.0561], ["Si", 0.3346, 0.0005, 0.056], ["Si", 0.1672, 0.166, 0.0573], ["Si", 0.335, 0.5012, 0.0569], ["Si", 0.5005, 0.8337, 0.0561], ["Si", 0.5014, 0.3336, 0.0557], ["Si", 0.6676, 0.6665, 0.0559], ["Si", 0.8329, 0.9993, 0.0565], ["Si", 0.6657, 0.1661, 0.0561], ["Si", 0.8337, 0.5011, 0.0559], ["Si", 0.9994, 0.8329, 0.0562], ["Si", 0.9994, 0.3341, 0.0571], ["C", 0.1667, 0.5, 0.0704], ["C", 0.3333, 0.8333, 0.0704], ["C", 0.1667, 1.0, 0.0704], ["C", 0.3333, 0.3333, 0.0704], ["C", 0.5, 0.6667, 0.0704], ["C", 0.5, 0.1667, 0.0704], ["C", 0.6667, 0.5, 0.0704], ["C", 0.8333, 0.8333, 0.0704], ["C", 0.6667, 1.0, 0.0704], ["C", 0.8333, 0.3333, 0.0704], ["C", 0.0, 0.6667, 0.0704], ["C", 0.0, 0.1667, 0.0704], ["Si", 0.1667, 0.5, 0.1129], ["Si", 0.3333, 0.8333, 0.1129], ["Si", 0.1667, 1.0, 0.1129], ["Si", 0.3333, 0.3333, 0.1129], ["Si", 0.5, 0.6667, 0.1129], ["Si", 0.5, 0.1667, 0.1129], ["Si", 0.6667, 0.5, 0.1129], ["Si", 0.8333, 0.8333, 0.1129], ["Si", 0.6667, 1.0, 0.1129], ["Si", 0.8333, 0.3333, 0.1129], ["Si", 0.0, 0.6667, 0.1129], ["Si", 0.0, 0.1667, 0.1129], ["C", 0.1667, 0.6667, 0.127], ["C", 0.3333, 0.0, 0.127], ["C", 0.1667, 0.1667, 0.127], ["C", 0.3333, 0.5, 0.127], ["C", 0.5, 0.8333, 0.127], ["C", 0.5, 0.3333, 0.127], ["C", 0.6667, 0.6667, 0.127], ["C", 0.8333, 0.0, 0.127], ["C", 0.6667, 0.1667, 0.127], ["C", 0.8333, 0.5, 0.127], ["C", 0.0, 0.8333, 0.127], ["C", 0.0, 0.3333, 0.127], ["Si", 0.1667, 0.6667, 0.1694], ["Si", 0.3333, 0.0, 0.1694], ["Si", 0.1667, 0.1667, 0.1694], ["Si", 0.3333, 0.5, 0.1694], ["Si", 0.5, 0.8333, 0.1694], ["Si", 0.5, 0.3333, 0.1694], ["Si", 0.6667, 0.6667, 0.1694], ["Si", 0.8333, 0.0, 0.1694], ["Si", 0.6667, 0.1667, 0.1694], ["Si", 0.8333, 0.5, 0.1694], ["Si", 0.0, 0.8333, 0.1694], ["Si", 0.0, 0.3333, 0.1694], ["C", 1.0, 0.5, 0.1833], ["C", 0.1667, 0.8333, 0.1833], ["C", 0.0, 0.0, 0.1833], ["C", 0.1667, 0.3333, 0.1833], ["C", 0.3333, 0.6667, 0.1833], ["C", 0.3333, 0.1667, 0.1833], ["C", 0.5, 0.5, 0.1833], ["C", 0.6667, 0.8333, 0.1833], ["C", 0.5, 1.0, 0.1833], ["C", 0.6667, 0.3333, 0.1833], ["C", 0.8333, 0.6667, 0.1833], ["C", 0.8333, 0.1667, 0.1833], ["Si", 1.0, 0.5, 0.2258], ["Si", 0.1667, 0.8333, 0.2258], ["Si", 0.0, 0.0, 0.2258], ["Si", 0.1667, 0.3333, 0.2258], ["Si", 0.3333, 0.6667, 0.2258], ["Si", 0.3333, 0.1667, 0.2258], ["Si", 0.5, 0.5, 0.2258], ["Si", 0.6667, 0.8333, 0.2258], ["Si", 0.5, 1.0, 0.2258], ["Si", 0.6667, 0.3333, 0.2258], ["Si", 0.8333, 0.6667, 0.2258], ["Si", 0.8333, 0.1667, 0.2258], ["C", 0.1667, 0.6667, 0.2399], ["C", 0.3333, 0.0, 0.2399], ["C", 0.1667, 0.1667, 0.2399], ["C", 0.3333, 0.5, 0.2399], ["C", 0.5, 0.8333, 0.2399], ["C", 0.5, 0.3333, 0.2399], ["C", 0.6667, 0.6667, 0.2399], ["C", 0.8333, 0.0, 0.2399], ["C", 0.6667, 0.1667, 0.2399], ["C", 0.8333, 0.5, 0.2399], ["C", 0.0, 0.8333, 0.2399], ["C", 0.0, 0.3333, 0.2399], ["H", 0.1667, 0.6667, 0.2639], ["H", 0.3333, 0.0, 0.2639], ["H", 0.1667, 0.1667, 0.2639], ["H", 0.3333, 0.5, 0.2639], ["H", 0.5, 0.8333, 0.2639], ["H", 0.5, 0.3333, 0.2639], ["H", 0.6667, 0.6667, 0.2639], ["H", 0.8333, 0.0, 0.2639], ["H", 0.6667, 0.1667, 0.2639], ["H", 0.8333, 0.5, 0.2639], ["H", 0.0, 0.8333, 0.2639], ["H", 0.0, 0.3333, 0.2639], ["O", 0.9902, 0.641, 0.7201], ["O", 0.9236, 0.5065, 0.9057], ["Sc", 0.0478, 0.6635, 0.6763], ["O", 0.6829, 0.5102, 0.6961], ["Sc", 0.3006, 0.2294, 0.8161], ["O", 0.5174, 0.7132, 0.6987], ["O", 0.7613, 0.1203, 0.8265], ["B", 0.6363, 0.8454, 0.8993], ["O", 0.6416, 0.3463, 0.6546], ["O", 0.6161, 0.1422, 0.7124], ["Sc", 0.6589, 0.6511, 0.9346], ["O", 0.191, 0.6127, 0.6959], ["O", 0.395, 0.8438, 0.804], ["O", 0.85, 0.8585, 0.697], ["Sc", 0.4198, 0.8167, 0.933], ["O", 0.3573, 0.2483, 0.7624], ["O", 0.4978, 0.3827, 0.8061], ["Sc", 0.1662, 0.6347, 0.7362], ["O", 0.985, 0.1947, 0.861], ["B", 0.9566, 0.741, 0.7764], ["B", 0.512, 0.7398, 0.7283], ["O", 0.779, 0.8717, 0.9038], ["O", 0.2427, 0.782, 0.9113], ["Sc", 0.8494, 0.0145, 0.9407], ["Sc", 0.02, 0.641, 0.8248], ["O", 0.0909, 0.4344, 0.7535], ["B", 0.7615, 0.8515, 0.8135], ["O", 0.2921, 0.0814, 0.8957], ["O", 0.4652, 0.2847, 0.6954], ["Sc", 0.321, 0.5439, 0.6783], ["O", 0.0305, 0.8332, 0.9034], ["O", 0.8414, 0.6736, 0.9609], ["O", 0.4231, 0.4931, 0.7678], ["O", 0.2696, 0.3772, 0.7094], ["Sc", 0.4309, 0.1259, 0.7285], ["O", 0.0015, 0.5055, 0.9627], ["O", 0.1579, 0.8463, 0.9634], ["B", 0.7436, 0.1607, 0.723], ["O", 0.0037, 0.0046, 0.654], ["O", 0.716, 0.2666, 0.7914], ["Sc", 0.6846, 0.6874, 0.6737], ["O", 0.3172, 0.1193, 0.6495], ["O", 0.6858, 0.8409, 0.963], ["O", 0.2291, 0.7352, 0.8452], ["Sc", 0.9554, 0.1206, 0.8163], ["O", 0.643, 0.7191, 0.8111], ["B", 0.2451, 0.1703, 0.8837], ["O", 0.3183, 0.1598, 0.9632], ["O", 0.3368, 0.6783, 0.6476], ["Sc", 0.8657, 0.7758, 0.8714], ["O", 0.7966, 0.1434, 0.6525], ["Sc", 0.2271, 0.3357, 0.7513], ["Sc", 0.7907, 0.5728, 0.7354], ["B", 0.4792, 0.3935, 0.7725], ["O", 0.2997, 0.0062, 0.8159], ["O", 0.0692, 0.8564, 0.8438], ["O", 0.7138, 0.5955, 0.8958], ["Sc", 0.7581, 0.147, 0.8733], ["O", 0.1025, 0.0502, 0.81], ["O", 0.4952, 0.9815, 0.9622], ["B", 0.9712, 0.9743, 0.6848], ["O", 0.6647, 0.8458, 0.6501], ["O", 0.1723, 0.3349, 0.8084], ["O", 0.2989, 0.2493, 0.8594], ["Sc", 0.0321, 0.6754, 0.9323], ["O", 0.8519, 0.6811, 0.6512], ["O", 0.3141, 0.9934, 0.695], ["O", 0.5146, 0.5115, 0.9625], ["O", 0.8373, 0.1686, 0.9646], ["B", 0.132, 0.9377, 0.8159], ["O", 0.632, 0.7862, 0.7464], ["B", 0.1677, 0.4591, 0.8148], ["O", 0.3045, 0.599, 0.8144], ["Sc", 0.2146, 0.8791, 0.8771], ["O", 0.8342, 0.9033, 0.8403], ["O", 0.5275, 0.7211, 0.9113], ["O", 0.8934, 0.7828, 0.756], ["Sc", 0.2447, 0.2194, 0.6817], ["O", 0.3325, 0.6677, 0.9635], ["B", 0.3634, 0.9564, 0.794], ["O", 0.4648, 0.9967, 0.6516], ["B", 0.3105, 0.7297, 0.8232], ["O", 0.4988, 0.5232, 0.6521], ["B", 0.3235, 0.9911, 0.6639], ["O", 0.0676, 0.0713, 0.705], ["O", 0.8332, 0.5835, 0.8435], ["B", 0.9701, 0.299, 0.7498], ["O", 0.9895, 0.5006, 0.6505], ["Sc", 0.7036, 0.4367, 0.8045], ["O", 0.3872, 0.7135, 0.7435], ["O", 0.766, 0.0477, 0.7161], ["B", 0.5927, 0.3769, 0.6813], ["B", 0.7268, 0.2234, 0.8189], ["O", 0.6988, 0.251, 0.9011], ["O", 0.8981, 0.5936, 0.7823], ["Sc", 0.491, 0.6904, 0.783], ["Sc", 0.6419, 0.9958, 0.6763], ["O", 0.6211, 0.4391, 0.7605], ["O", 0.0842, 0.821, 0.7923], ["O", 0.705, 0.2937, 0.8434], ["O", 0.0481, 0.4673, 0.8199], ["Sc", 0.7481, 0.439, 0.8804], ["O", 0.1973, 0.3399, 0.6518], ["O", 0.1277, 0.1639, 0.9007], ["O", 0.6909, 0.3353, 0.9629], ["O", 0.6104, 0.953, 0.8912], ["Sc", 0.8542, 0.953, 0.7431], ["Sc", 0.8342, 0.3295, 0.9359], ["O", 0.0105, 0.0135, 0.9632], ["O", 0.8178, 0.9483, 0.7896], ["O", 0.9199, 0.1877, 0.9103], ["O", 0.193, 0.8543, 0.6506], ["Sc", 0.1777, 0.0147, 0.9367], ["B", 0.0178, 0.1886, 0.8896], ["O", 0.3901, 0.9981, 0.7659], ["O", 0.8482, 0.2862, 0.7363], ["O", 0.9883, 0.1845, 0.7584]]}, "structure_after_r2scan": {"lattice_angstrom": [[9.228, 5.328, 0.0], [-9.228, 5.328, 0.0], [0.0, 0.0, 44.605]], "sites_fractional": [["Si", 0.9964, 0.4985, 0.6148], ["Si", 0.1701, 0.8355, 0.6127], ["Si", 0.9983, 0.9971, 0.6164], ["Si", 0.1712, 0.3321, 0.6157], ["Si", 0.328, 0.6658, 0.6136], ["Si", 0.3319, 0.159, 0.613], ["Si", 0.499, 0.5034, 0.6147], ["Si", 0.6654, 0.8344, 0.6138], ["Si", 0.496, 0.9995, 0.6134], ["Si", 0.6625, 0.336, 0.617], ["Si", 0.8351, 0.6678, 0.6137], ["Si", 0.8294, 0.1646, 0.616], ["C", 0.1627, 0.6658, 0.5996], ["C", 0.3339, 0.9984, 0.598], ["C", 0.1651, 0.1629, 0.6014], ["C", 0.3323, 0.5004, 0.6002], ["C", 0.4982, 0.8336, 0.6004], ["C", 0.4965, 0.3331, 0.6016], ["C", 0.6665, 0.6677, 0.6001], ["C", 0.8343, 0.0005, 0.6011], ["C", 0.6645, 0.169, 0.6017], ["C", 0.8295, 0.4974, 0.6007], ["C", 0.0023, 0.8354, 0.6006], ["C", 0.0004, 0.331, 0.6025], ["Si", 0.1656, 0.6663, 0.5577], ["Si", 0.3335, 0.9995, 0.5568], ["Si", 0.1658, 0.1657, 0.5584], ["Si", 0.333, 0.4999, 0.5581], ["Si", 0.4996, 0.8333, 0.5579], ["Si", 0.4997, 0.3335, 0.5585], ["Si", 0.6663, 0.6667, 0.558], ["Si", 0.8341, 0.0002, 0.5585], ["Si", 0.6664, 0.1677, 0.5586], ["Si", 0.8321, 0.4989, 0.5584], ["Si", 0.0005, 0.834, 0.5581], ["Si", 0.0001, 0.3326, 0.559], ["C", 0.1667, 0.5, 0.5439], ["C", 0.3333, 0.8333, 0.5439], ["C", 0.1667, 1.0, 0.5439], ["C", 0.3333, 0.3333, 0.5439], ["C", 0.5, 0.6667, 0.5439], ["C", 0.5, 0.1667, 0.5439], ["C", 0.6667, 0.5, 0.5439], ["C", 0.8333, 0.8333, 0.5439], ["C", 0.6667, 1.0, 0.5439], ["C", 0.8333, 0.3333, 0.5439], ["C", 0.0, 0.6667, 0.5439], ["C", 0.0, 0.1667, 0.5439], ["Si", 0.1667, 0.5, 0.5015], ["Si", 0.3333, 0.8333, 0.5015], ["Si", 0.1667, 1.0, 0.5015], ["Si", 0.3333, 0.3333, 0.5015], ["Si", 0.5, 0.6667, 0.5015], ["Si", 0.5, 0.1667, 0.5015], ["Si", 0.6667, 0.5, 0.5015], ["Si", 0.8333, 0.8333, 0.5015], ["Si", 0.6667, 1.0, 0.5015], ["Si", 0.8333, 0.3333, 0.5015], ["Si", 0.0, 0.6667, 0.5015], ["Si", 0.0, 0.1667, 0.5015], ["C", 0.1667, 0.6667, 0.4873], ["C", 0.3333, 0.0, 0.4873], ["C", 0.1667, 0.1667, 0.4873], ["C", 0.3333, 0.5, 0.4873], ["C", 0.5, 0.8333, 0.4873], ["C", 0.5, 0.3333, 0.4873], ["C", 0.6667, 0.6667, 0.4873], ["C", 0.8333, 0.0, 0.4873], ["C", 0.6667, 0.1667, 0.4873], ["C", 0.8333, 0.5, 0.4873], ["C", 0.0, 0.8333, 0.4873], ["C", 0.0, 0.3333, 0.4873], ["Si", 0.1667, 0.6667, 0.445], ["Si", 0.3333, 0.0, 0.445], ["Si", 0.1667, 0.1667, 0.445], ["Si", 0.3333, 0.5, 0.445], ["Si", 0.5, 0.8333, 0.445], ["Si", 0.5, 0.3333, 0.445], ["Si", 0.6667, 0.6667, 0.445], ["Si", 0.8333, 0.0, 0.445], ["Si", 0.6667, 0.1667, 0.445], ["Si", 0.8333, 0.5, 0.445], ["Si", 0.0, 0.8333, 0.445], ["Si", 0.0, 0.3333, 0.445], ["C", 1.0, 0.5, 0.431], ["C", 0.1667, 0.8333, 0.431], ["C", 0.0, 0.0, 0.431], ["C", 0.1667, 0.3333, 0.431], ["C", 0.3333, 0.6667, 0.431], ["C", 0.3333, 0.1667, 0.431], ["C", 0.5, 0.5, 0.431], ["C", 0.6667, 0.8333, 0.431], ["C", 0.5, 1.0, 0.431], ["C", 0.6667, 0.3333, 0.431], ["C", 0.8333, 0.6667, 0.431], ["C", 0.8333, 0.1667, 0.431], ["Si", 1.0, 0.5, 0.3886], ["Si", 0.1667, 0.8333, 0.3886], ["Si", 0.0, 0.0, 0.3886], ["Si", 0.1667, 0.3333, 0.3886], ["Si", 0.3333, 0.6667, 0.3886], ["Si", 0.3333, 0.1667, 0.3886], ["Si", 0.5, 0.5, 0.3886], ["Si", 0.6667, 0.8333, 0.3886], ["Si", 0.5, 1.0, 0.3886], ["Si", 0.6667, 0.3333, 0.3886], ["Si", 0.8333, 0.6667, 0.3886], ["Si", 0.8333, 0.1667, 0.3886], ["C", 0.1667, 0.6667, 0.3744], ["C", 0.3333, 0.0, 0.3744], ["C", 0.1667, 0.1667, 0.3744], ["C", 0.3333, 0.5, 0.3744], ["C", 0.5, 0.8333, 0.3744], ["C", 0.5, 0.3333, 0.3744], ["C", 0.6667, 0.6667, 0.3744], ["C", 0.8333, 0.0, 0.3744], ["C", 0.6667, 0.1667, 0.3744], ["C", 0.8333, 0.5, 0.3744], ["C", 0.0, 0.8333, 0.3744], ["C", 0.0, 0.3333, 0.3744], ["H", 0.1667, 0.6667, 0.3505], ["H", 0.3333, 0.0, 0.3505], ["H", 0.1667, 0.1667, 0.3505], ["H", 0.3333, 0.5, 0.3505], ["H", 0.5, 0.8333, 0.3505], ["H", 0.5, 0.3333, 0.3505], ["H", 0.6667, 0.6667, 0.3505], ["H", 0.8333, 0.0, 0.3505], ["H", 0.6667, 0.1667, 0.3505], ["H", 0.8333, 0.5, 0.3505], ["H", 0.0, 0.8333, 0.3505], ["H", 0.0, 0.3333, 0.3505], ["Si", 0.002, 0.5039, 0.0003], ["Si", 0.1674, 0.835, 0.9998], ["Si", 0.0007, 0.9989, 1.0], ["Si", 0.1677, 0.3337, 0.0076], ["Si", 0.3316, 0.6678, 0.9992], ["Si", 0.3364, 0.1662, 0.9988], ["Si", 0.504, 0.4998, 0.9979], ["Si", 0.6653, 0.8309, 0.9995], ["Si", 0.5006, 0.9976, 0.9982], ["Si", 0.6708, 0.3346, 0.9985], ["Si", 0.834, 0.6671, 0.9986], ["Si", 0.8312, 0.1649, 0.0011], ["C", 0.1674, 0.6685, 0.0142], ["C", 0.3351, 0.0001, 0.0135], ["C", 0.1677, 0.1661, 0.0139], ["C", 0.3354, 0.501, 0.0131], ["C", 0.5, 0.8315, 0.0138], ["C", 0.5018, 0.333, 0.0127], ["C", 0.6673, 0.6665, 0.0137], ["C", 0.8339, 0.999, 0.0136], ["C", 0.6661, 0.1658, 0.0137], ["C", 0.8351, 0.5016, 0.014], ["C", 0.0008, 0.8342, 0.0138], ["C", 0.9998, 0.3338, 0.0142], ["Si", 0.1668, 0.6678, 0.0563], ["Si", 0.3343, 0.0, 0.0558], ["Si", 0.1669, 0.1659, 0.0571], ["Si", 0.3346, 0.5009, 0.0567], ["Si", 0.4998, 0.8331, 0.056], ["Si", 0.501, 0.3332, 0.0555], ["Si", 0.6669, 0.6664, 0.0559], ["Si", 0.8326, 0.9988, 0.0563], ["Si", 0.6656, 0.1659, 0.056], ["Si", 0.8334, 0.5008, 0.056], ["Si", 0.9995, 0.8329, 0.0561], ["Si", 0.9993, 0.3335, 0.0573], ["C", 0.1667, 0.5, 0.0704], ["C", 0.3333, 0.8333, 0.0704], ["C", 0.1667, 1.0, 0.0704], ["C", 0.3333, 0.3333, 0.0704], ["C", 0.5, 0.6667, 0.0704], ["C", 0.5, 0.1667, 0.0704], ["C", 0.6667, 0.5, 0.0704], ["C", 0.8333, 0.8333, 0.0704], ["C", 0.6667, 1.0, 0.0704], ["C", 0.8333, 0.3333, 0.0704], ["C", 0.0, 0.6667, 0.0704], ["C", 0.0, 0.1667, 0.0704], ["Si", 0.1667, 0.5, 0.1129], ["Si", 0.3333, 0.8333, 0.1129], ["Si", 0.1667, 1.0, 0.1129], ["Si", 0.3333, 0.3333, 0.1129], ["Si", 0.5, 0.6667, 0.1129], ["Si", 0.5, 0.1667, 0.1129], ["Si", 0.6667, 0.5, 0.1129], ["Si", 0.8333, 0.8333, 0.1129], ["Si", 0.6667, 1.0, 0.1129], ["Si", 0.8333, 0.3333, 0.1129], ["Si", 0.0, 0.6667, 0.1129], ["Si", 0.0, 0.1667, 0.1129], ["C", 0.1667, 0.6667, 0.127], ["C", 0.3333, 0.0, 0.127], ["C", 0.1667, 0.1667, 0.127], ["C", 0.3333, 0.5, 0.127], ["C", 0.5, 0.8333, 0.127], ["C", 0.5, 0.3333, 0.127], ["C", 0.6667, 0.6667, 0.127], ["C", 0.8333, 0.0, 0.127], ["C", 0.6667, 0.1667, 0.127], ["C", 0.8333, 0.5, 0.127], ["C", 0.0, 0.8333, 0.127], ["C", 0.0, 0.3333, 0.127], ["Si", 0.1667, 0.6667, 0.1694], ["Si", 0.3333, 0.0, 0.1694], ["Si", 0.1667, 0.1667, 0.1694], ["Si", 0.3333, 0.5, 0.1694], ["Si", 0.5, 0.8333, 0.1694], ["Si", 0.5, 0.3333, 0.1694], ["Si", 0.6667, 0.6667, 0.1694], ["Si", 0.8333, 0.0, 0.1694], ["Si", 0.6667, 0.1667, 0.1694], ["Si", 0.8333, 0.5, 0.1694], ["Si", 0.0, 0.8333, 0.1694], ["Si", 0.0, 0.3333, 0.1694], ["C", 1.0, 0.5, 0.1833], ["C", 0.1667, 0.8333, 0.1833], ["C", 0.0, 0.0, 0.1833], ["C", 0.1667, 0.3333, 0.1833], ["C", 0.3333, 0.6667, 0.1833], ["C", 0.3333, 0.1667, 0.1833], ["C", 0.5, 0.5, 0.1833], ["C", 0.6667, 0.8333, 0.1833], ["C", 0.5, 1.0, 0.1833], ["C", 0.6667, 0.3333, 0.1833], ["C", 0.8333, 0.6667, 0.1833], ["C", 0.8333, 0.1667, 0.1833], ["Si", 1.0, 0.5, 0.2258], ["Si", 0.1667, 0.8333, 0.2258], ["Si", 0.0, 0.0, 0.2258], ["Si", 0.1667, 0.3333, 0.2258], ["Si", 0.3333, 0.6667, 0.2258], ["Si", 0.3333, 0.1667, 0.2258], ["Si", 0.5, 0.5, 0.2258], ["Si", 0.6667, 0.8333, 0.2258], ["Si", 0.5, 1.0, 0.2258], ["Si", 0.6667, 0.3333, 0.2258], ["Si", 0.8333, 0.6667, 0.2258], ["Si", 0.8333, 0.1667, 0.2258], ["C", 0.1667, 0.6667, 0.2399], ["C", 0.3333, 0.0, 0.2399], ["C", 0.1667, 0.1667, 0.2399], ["C", 0.3333, 0.5, 0.2399], ["C", 0.5, 0.8333, 0.2399], ["C", 0.5, 0.3333, 0.2399], ["C", 0.6667, 0.6667, 0.2399], ["C", 0.8333, 0.0, 0.2399], ["C", 0.6667, 0.1667, 0.2399], ["C", 0.8333, 0.5, 0.2399], ["C", 0.0, 0.8333, 0.2399], ["C", 0.0, 0.3333, 0.2399], ["H", 0.1667, 0.6667, 0.2639], ["H", 0.3333, 0.0, 0.2639], ["H", 0.1667, 0.1667, 0.2639], ["H", 0.3333, 0.5, 0.2639], ["H", 0.5, 0.8333, 0.2639], ["H", 0.5, 0.3333, 0.2639], ["H", 0.6667, 0.6667, 0.2639], ["H", 0.8333, 0.0, 0.2639], ["H", 0.6667, 0.1667, 0.2639], ["H", 0.8333, 0.5, 0.2639], ["H", 0.0, 0.8333, 0.2639], ["H", 0.0, 0.3333, 0.2639], ["O", 0.0247, 0.6402, 0.7185], ["O", 0.9529, 0.5014, 0.9061], ["Sc", 0.1193, 0.6624, 0.6761], ["O", 0.6956, 0.5029, 0.6958], ["Sc", 0.33, 0.2209, 0.8166], ["O", 0.5234, 0.6989, 0.6999], ["O", 0.7835, 0.1032, 0.8285], ["B", 0.6704, 0.8333, 0.9012], ["O", 0.6467, 0.3408, 0.6538], ["O", 0.6389, 0.145, 0.7129], ["Sc", 0.6702, 0.6282, 0.9341], ["O", 0.2132, 0.5809, 0.7014], ["O", 0.4245, 0.8366, 0.8037], ["O", 0.8585, 0.8493, 0.6973], ["Sc", 0.4624, 0.8173, 0.9355], ["O", 0.3841, 0.2393, 0.7615], ["O", 0.5276, 0.3683, 0.805], ["Sc", 0.1818, 0.6208, 0.7402], ["O", 0.0151, 0.1853, 0.861], ["B", 0.9813, 0.7299, 0.7755], ["B", 0.5242, 0.7284, 0.7295], ["O", 0.8095, 0.8526, 0.9055], ["O", 0.2924, 0.7766, 0.9094], ["Sc", 0.8457, 0.0109, 0.9402], ["Sc", 0.0505, 0.6354, 0.8245], ["O", 0.1112, 0.4208, 0.7559], ["B", 0.7896, 0.8363, 0.814], ["O", 0.3169, 0.0691, 0.8974], ["O", 0.4776, 0.277, 0.6955], ["Sc", 0.3369, 0.5274, 0.6782], ["O", 0.065, 0.8131, 0.903], ["O", 0.833, 0.6716, 0.9624], ["O", 0.4541, 0.4835, 0.7675], ["O", 0.2837, 0.3636, 0.7099], ["Sc", 0.4493, 0.1213, 0.7282], ["O", 0.0073, 0.5, 0.9638], ["O", 0.1593, 0.8358, 0.9628], ["B", 0.764, 0.1559, 0.7235], ["O", 0.0074, 0.0007, 0.6541], ["O", 0.7348, 0.2427, 0.7918], ["Sc", 0.6909, 0.6817, 0.6744], ["O", 0.3258, 0.1181, 0.6494], ["O", 0.6713, 0.8381, 0.9621], ["O", 0.2599, 0.728, 0.8451], ["Sc", 0.9802, 0.1065, 0.8168], ["O", 0.6732, 0.7029, 0.811], ["B", 0.2745, 0.1586, 0.8844], ["O", 0.3142, 0.1518, 0.9629], ["O", 0.3104, 0.6611, 0.6498], ["Sc", 0.8941, 0.7613, 0.8726], ["O", 0.8038, 0.1444, 0.6522], ["Sc", 0.2532, 0.3289, 0.7523], ["Sc", 0.8213, 0.5637, 0.7325], ["B", 0.5092, 0.3832, 0.7717], ["O", 0.3276, 0.9974, 0.8151], ["O", 0.1008, 0.8496, 0.8437], ["O", 0.7345, 0.5788, 0.8949], ["Sc", 0.7922, 0.1434, 0.8749], ["O", 0.131, 0.0426, 0.8102], ["O", 0.5007, 0.9826, 0.9622], ["B", 0.9786, 0.9641, 0.6847], ["O", 0.6631, 0.8405, 0.6507], ["O", 0.2008, 0.3265, 0.8082], ["O", 0.3313, 0.236, 0.8599], ["Sc", 0.0984, 0.6656, 0.9313], ["O", 0.8405, 0.6812, 0.6495], ["O", 0.3275, 0.987, 0.6947], ["O", 0.5107, 0.5082, 0.962], ["O", 0.8408, 0.1693, 0.9643], ["B", 0.16, 0.9293, 0.8157], ["O", 0.6496, 0.7799, 0.7464], ["B", 0.1943, 0.4498, 0.8148], ["O", 0.3299, 0.5902, 0.8134], ["Sc", 0.248, 0.8736, 0.8773], ["O", 0.8615, 0.889, 0.8409], ["O", 0.5519, 0.7077, 0.9086], ["O", 0.9142, 0.7686, 0.7553], ["Sc", 0.2496, 0.2064, 0.6817], ["O", 0.3235, 0.6666, 0.963], ["B", 0.391, 0.9477, 0.7932], ["O", 0.4729, 0.9952, 0.6512], ["B", 0.3388, 0.7219, 0.8227], ["O", 0.5042, 0.5208, 0.6516], ["B", 0.3348, 0.9901, 0.6633], ["O", 0.0775, 0.0568, 0.7052], ["O", 0.8649, 0.5768, 0.8429], ["B", 0.9909, 0.2866, 0.7509], ["O", 0.9942, 0.5058, 0.6509], ["Sc", 0.7338, 0.4223, 0.8028], ["O", 0.4032, 0.7, 0.7462], ["O", 0.7806, 0.0402, 0.7162], ["B", 0.6037, 0.3704, 0.6811], ["B", 0.7506, 0.2065, 0.8197], ["O", 0.7241, 0.2446, 0.901], ["O", 0.9315, 0.5826, 0.7809], ["Sc", 0.5197, 0.6793, 0.7836], ["Sc", 0.6546, 0.9991, 0.6762], ["O", 0.6517, 0.4285, 0.7594], ["O", 0.1075, 0.8127, 0.7919], ["O", 0.7373, 0.2862, 0.8432], ["O", 0.0751, 0.4582, 0.8203], ["Sc", 0.7795, 0.4323, 0.8795], ["O", 0.2028, 0.3317, 0.6522], ["O", 0.1552, 0.1527, 0.9005], ["O", 0.6904, 0.3394, 0.9626], ["O", 0.6624, 0.9584, 0.9001], ["Sc", 0.8707, 0.9417, 0.7426], ["Sc", 0.8399, 0.3331, 0.9382], ["O", 0.0067, 0.0063, 0.9624], ["O", 0.8442, 0.9342, 0.7903], ["O", 0.9515, 0.1815, 0.9104], ["O", 0.2022, 0.8557, 0.65], ["Sc", 0.1773, 0.0033, 0.9366], ["B", 0.0468, 0.1787, 0.8898], ["O", 0.4135, 0.9866, 0.7649], ["O", 0.8721, 0.2793, 0.7369], ["O", 0.0072, 0.1705, 0.7587]]}, "definitions": "The barrier for holes is the channel's valence edge less the insulator's, and that for electrons is the insulator's conduction edge less the channel's. By our own rule, the glass's valence edge passes over one filled level for every 20 anions, which in oxides usually puts it 0.2 to 0.7 eV under the highest, and with nitrogen can put it further. Its conduction edge passes over up to as many empty levels that are spread over fewer than ten atoms.", "run_times": ["r²SCAN and HSE06 on the channel's crystal (8 atoms): 8 s on 16 vCPUs (Intel Xeon).", "melt, quench and vibrations of the glass with PET-MAD, 6 runs (115 atoms): 1,455 to 3,035 s each on 4 vCPUs (AMD EPYC, Intel Xeon).", "r²SCAN relaxation of the glass in the DFT code, 6 runs (115 atoms): 181 to 1,124 s each on 16 vCPUs (AMD EPYC, Intel Xeon).", "levels of the glass in the DFT code, once with HSE06 and twice with dielectric-dependent PBE0, 6 runs (115 atoms): 339 to 747 s each on 16 vCPUs (AMD EPYC, Intel Xeon).", "melt and quench of the insulator on the channel with PET-MAD, 10 runs (285 atoms): 635 to 2,278 s each on 16 vCPUs (AMD EPYC, Intel Xeon).", "r²SCAN relaxation of the stack in the DFT code, 10 runs (381 atoms): 304 to 565 s each on 16 vCPUs (AMD EPYC, Intel Xeon)."]}